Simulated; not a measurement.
{"title": "Cl₂ breaking the Ge–Ge back bond of (*Ge)₃GeCl, on Ge(111), with one Cl on each top Ge atom", "sort": "cleavage of a back bond", "process": "chemical etching, by neutral molecules or atoms in a vacuum, with no ions, light or solvent", "equation": "(*Ge)₃GeCl + Cl₂(g) → (*Ge)₂GeCl₂ + *GeCl", "notation": "A star marks an atom that is bound to the rest of the solid, a dot a dangling bond, and (g) one molecule or atom in the gas.", "surface": "Ge(111), with one Cl on each top Ge atom.", "molecules": ["Cl₂, chlorine"], "series": [{"series": "A molecule breaks one of a surface atom's bonds (the proton's relay: none; the surface: Ge(111), with one Cl on each top Ge atom; the site: 1; the bond: to *Ge (a back bond); the atom's end groups: Cl; the atom's bonds to the solid: 3)", "what_changes": "the etchant", "here": "Cl₂"}, {"series": "A molecule breaks one of a surface atom's bonds (the etchant: Cl₂; the proton's relay: none; the atom's end groups: Cl; the atom's bonds to the solid: 3; the kind of bond: one to the solid)", "what_changes": "the surface and its site, and where an atom has unlike bonds the one that breaks", "here": "Ge(111), with one Cl on each top Ge atom; site 1; (*Ge)₃GeCl; bond to *Ge (a back bond)"}, {"series": "A molecule breaks one of a surface atom's bonds (the etchant: Cl₂; the proton's relay: none; the surface: Ge(111), with one Cl on each top Ge atom; the site: 1; the atom's end groups at first: Cl; the kind of bond: one to the solid; the earlier steps' gas: Cl₂)", "what_changes": "the number of earlier steps on that atom", "here": "0, (*Ge)₃GeCl, bond to *Ge (a back bond)"}, {"series": "A molecule breaks one of a surface atom's bonds (the etchant: X₂; the proton's relay: none; the surface: Ge(111), with one X on each top Ge atom; the site: 1; the bond: to *Ge (a back bond); the atom's end groups: X; the atom's bonds to the solid: 3)", "what_changes": "the halogen X", "here": "Cl"}], "method": {"slab": "The slab was cut from the bulk crystal, with 3 bilayers and an H-capped back. The lowest bilayer and its H are held. For this record DFT relaxed all but the 27 held atoms of the slab's 72 (Ge₅₄H₉Cl₉), in a periodic cell of 12.00 by 12.00 Å at 120° (1.25 nm²) that is 27.5 Å high.", "dft": "Plane-wave PAW DFT, with a cutoff of 510 eV (around which the plane waves fade out), a 2×2 mesh of k-points shifted from Γ by 0.5 and 0.5 of a step, Gaussian smearing of 0.01 eV and a dipole correction. Each gas is one molecule in a box, at the same cutoff. Structures were converged on r²SCAN+rVV10's own forces, to 0.03 eV/Å unless a doubt says otherwise, by our optimiser, in which a learned potential only chooses the next point. Each energy is then a single point with a search for lower electronic states, magnetic ones included. The values in HSE06-D3(BJ), rev-vdW-DF2, RPBE and ωB97M-V are such single points on r²SCAN+rVV10's structures, and not those methods' own minima or saddles. RPBE has no dispersion term, so can put a state that dispersion binds, as it does a large adsorbed molecule, far too high.", "search": "Paths were searched with the potential PET-MAD (PET-MAD-S 1.6, learned from r²SCAN without spin), with D3(BJ) added. From 3 choices of reacting atoms it relaxed 80 poses with the bonds half made, tried to climb from 16 of them to saddles, and drove the bonds from 26 other starts, and found 0 paths. One of the lowest paths was then tried in DFT. A path, or another reaction altogether, may exist. Beside those counts, a second search from 40 new starts, with another learned potential, offered DFT one further path. Paths that begin after some other reaction were refused. That was so for 26 of the first search's tries, so another reaction may come first. Products with no other broken bond were also sought from every side of the bond. A further try sought open lines along which to lead the etchant to the bond, but none looked promising in PET-MAD, so DFT followed none.", "zero_point_terms": "They are harmonic, from the vibrations of 10 atoms at and around the reacting bonds, with all the others held.", "warnings": "The optimiser's points go through the program's interface for dynamics, which can warn of a trajectory's energy whenever the search jumps to an unrelated structure. A real change of electronic state at a given structure shows against its single point, and is then listed as a doubt."}, "known_errors": ["Where 17 saddles from the same search were set against experiments, mostly for small molecules on silicon and metals, r²SCAN+rVV10's energy from the gas was off by 0.38 eV on average (70% of their mean size), and too low in 16. Against seven measured activation energies of eliminations from silanes, halodisilanes and germanes in the gas, r²SCAN+rVV10 with zero-point terms was off by 0.18 eV on average (8%), and missed our mark on the changes between like reactions (0.28 eV off, or about 100% of their mean size). On those molecules ωB97M-V (7%) and CCSD(T) (5%) met our marks. The highest step of one atom's removal didn't predict the measured activation energies of eight whole etches of Si and SiO₂, and missed our mark. Three of those, all by halogens or their atoms, had a stage for which no path to a stable product was found, and the other five were off by 0.8 eV on average (about 80%).", "In a random 44 steps with a whole barrier, a harder search from another seed moved that by a mean 0.04 eV (3%), and lowered no highest saddle by over 0.05 eV, but in two it found only a barrier 0.3 or 0.5 eV (5 or 48%) higher. Of eight with a partial or stray path, it lowered one by 1.05 eV (75% of those barriers' mean). Of 11 with no barrier, it gave a saddle in one. ", "Energies are electronic ones, extrapolated to no smearing, with no zero-point, thermal or entropy terms and no spin–orbit coupling. They hold for this slab and coverage, and the slab's size wasn't varied for this case."], "doubts": ["In this step both of the molecule's halves form new bonds. A step in which one atom is taken and the rest escapes as a radical wasn't searched, and may be easier.", "Some of these results are doubtful; see the notes after them."], "reacting_bonds": {"mechanism_searched": "The reacting Ge atom gains Cl, and the Ge atom from which it parts gains Cl.", "where_the_product's_search_began": "directly", "bonds_to_form": ["Ge46–Cl73", "Ge39–Cl74"], "bonds_to_break": ["Cl73–Cl74", "Ge46–Ge39"]}, "outcome": "No path for this step was found, so the barrier is unknown. The search ended thus: “The etchant had already reacted where the path began.” The product is the lowest that a separate search with the potential found, relaxed by DFT. That was the first search's, and a lower one was then found.", "values": [{"quantity": "barrier", "definition": "No path was found.", "eV": null}, {"quantity": "adsorption energy", "definition": "The energy of the adsorbed complex less that of the reactants apart. It's negative where the gas binds, before it reacts. Only places near the reacting sites were searched.", "eV": {"r²SCAN+rVV10": -0.17, "HSE06-D3(BJ)": -0.18, "rev-vdW-DF2": -0.15, "RPBE": 0.1}, "agreement": "The slab's 3 methods with dispersion agree on the sign, and span 0.03 eV, or 18% of r²SCAN+rVV10's value. RPBE, without dispersion, has the opposite sign to r²SCAN+rVV10.", "zero_point_term_to_add_eV": {"r²SCAN+rVV10": 0.01}}, {"quantity": "reaction energy, with further reactions", "definition": "The energy of the surface after the step less that of the reactants apart. It's negative where the step releases energy. It isn't that of the equation as written, since other bonds have changed too (in the surface after the step, Ge30–Ge39 parted).", "eV": {"r²SCAN+rVV10": 0.89, "HSE06-D3(BJ)": 1.06, "rev-vdW-DF2": 0.73, "RPBE": 1.95}, "agreement": "The slab's 3 methods with dispersion agree on the sign, and span 0.33 eV, or 37% of r²SCAN+rVV10's value. RPBE, without dispersion, has the same sign as r²SCAN+rVV10.", "zero_point_term_to_add_eV": {"r²SCAN+rVV10": 0.03}}, {"quantity": "reaction energy to the lowest product found", "definition": "The same equation's energy, to the lowest product of a separate search over sites and conformers, which a learned potential proposed and DFT relaxed. No path to that product was calculated. This case's series take this value. Its route or site: directly. In it Ge39 is bonded to Cl74, Ge48, Ge54 and Ge30; Ge46 is bonded to Cl64, Cl73, Ge40, Ge37 and Cl74; Cl73 is bonded to Ge46; Cl74 is bonded to Ge39 and Ge46. In the lowest product Cl74 lies 2.4 Å under Ge46, where it may not get directly from the gas.", "eV": {"r²SCAN+rVV10": 0.16, "HSE06-D3(BJ)": 0.21, "rev-vdW-DF2": 0.16, "RPBE": 1.46}, "agreement": "The slab's 3 methods with dispersion agree on the sign, and span 0.05 eV, or 31% of r²SCAN+rVV10's value. RPBE, without dispersion, has the same sign as r²SCAN+rVV10."}], "states": {"about": "All of these are r²SCAN+rVV10's, unless a key names another method. An atom's number is its place in the cell, and a bonded neighbour is any atom within about 1.3 times the sum of the covalent radii, which at a saddle can be a mere contact. Energies count from the surface before the step, with any arriving gas far away. Bader's charges are left out where their basins were doubtful, and on a slab with covalent bonds between like atoms, where their signs can mislead. Löwdin's are on another scale, and are too positive by the electrons that their orbitals miss, as their mean shows. A slab's gap and edges are those of the whole thin slab at its k-points, surface states and underside included, so they aren't the material's own. Those points omit Γ, so they can overstate even the slab's gap, and serve only to compare states. Where a molecule has no bound empty level, its LUMO is a state of its box. The dipole is the whole cell's, and is positive where its positive end is on top.", "in_order": [{"state": "the surface before the step", "is": "a minimum", "lengths_Å": {"Ge46–Ge39": 2.44}, "bonded_neighbours_Å": {"Ge39": "Ge54 2.44, Ge46 2.44, Ge48 2.44, Ge30 2.45", "Ge46": "Cl64 2.15, Ge40 2.44, Ge39 2.44, Ge37 2.44"}, "loewdin_charges_e": {"Ge39": -0.02, "Ge46": 0.34, "mean of all atoms": 0.03}, "gap_eV": {"r²SCAN+rVV10": 1.37, "HSE06-D3(BJ)": 1.73}, "band_edges_from_the_vacuum_eV": {"r²SCAN+rVV10": {"highest_filled": -6.27, "lowest_empty": -4.9}, "HSE06-D3(BJ)": {"highest_filled": -6.52, "lowest_empty": -4.79}}, "dipole_e_Å": -1.16}, {"state": "the arriving gas", "is": "a molecule of Cl₂", "lengths_Å": {"Cl73–Cl74": 1.99}, "bonded_neighbours_Å": {"Cl73": "Cl74 1.99", "Cl74": "Cl73 1.99"}, "loewdin_charges_e": {"Cl73": 0.05, "Cl74": 0.05, "mean of all atoms": 0.05}, "homo_lumo_gap_eV": {"r²SCAN+rVV10": 3.47, "HSE06-D3(BJ)": 4.75}}, {"state": "the adsorbed complex", "is": "a minimum off the path, the lowest that was found with the gas whole, which may lie at another site", "energy_eV": -0.17, "lengths_Å": {"Cl73–Cl74": 1.99, "Cl74–Cl64": 3.66, "Cl73–Cl70": 3.67}, "bonded_neighbours_Å": {"Cl64": "Ge46 2.15", "Cl70": "Ge52 2.15", "Cl73": "Cl74 1.99", "Cl74": "Cl73 1.99"}, "loewdin_charges_e": {"Cl64": -0.19, "Cl70": -0.19, "Cl73": 0.05, "Cl74": 0.05, "mean of all atoms": 0.03}, "gap_eV": {"r²SCAN+rVV10": 1.37, "HSE06-D3(BJ)": 1.73}, "dipole_e_Å": -1.17}, {"state": "the surface after the step", "is": "a minimum", "energy_eV": 0.89, "lengths_Å": {"Ge46–Cl73": 2.25, "Ge39–Cl74": 2.13, "Cl73–Cl74": 3.51, "Ge46–Ge39": 4.08}, "bonded_neighbours_Å": {"Ge39": "Cl74 2.13, Cl73 2.32, Ge48 2.44, Ge54 2.47", "Ge46": "Cl64 2.13, Cl73 2.25, Ge40 2.41, Ge37 2.45", "Cl73": "Ge46 2.25, Ge39 2.32", "Cl74": "Ge39 2.13"}, "loewdin_charges_e": {"Ge39": 0.51, "Ge46": 0.5, "Cl73": -0.06, "Cl74": -0.15, "mean of all atoms": 0.03}, "gap_eV": {"r²SCAN+rVV10": 1.06, "HSE06-D3(BJ)": 1.43}, "band_edges_from_the_vacuum_eV": {"r²SCAN+rVV10": {"highest_filled": -5.98, "lowest_empty": -4.92}, "HSE06-D3(BJ)": {"highest_filled": -6.2, "lowest_empty": -4.77}}, "dipole_e_Å": -0.85, "other_bonds_since_the_reactants": "Ge39–Cl73 formed, and Ge30–Ge39 parted"}]}, "structures": {"about": "Positions in Å of the reacting groups and the atoms that hold them, with the vacuum along +z. The minima and saddles are r²SCAN+rVV10's. The slab is periodic in its plane, so two bonded atoms may be printed a cell apart.", "the surface before the step": "Ge30 4.00 4.62 11.61; Ge37 2.00 8.08 14.06; Ge39 4.01 4.62 14.06; Ge40 6.01 8.08 14.06; Ge46 4.01 6.92 14.84; Ge48 6.01 3.46 14.84; Ge54 2.01 3.46 14.84; Cl64 4.01 6.92 16.99", "the surface after the step": "Ge30 4.07 4.52 12.01; Ge37 1.86 8.37 13.98; Ge39 3.87 3.77 16.01; Ge40 6.02 8.07 13.96; Ge46 3.94 7.76 15.14; Ge48 6.10 3.44 15.08; Ge54 1.63 3.09 15.22; Cl64 4.07 7.71 17.26; Cl73 3.11 5.67 14.92; Cl74 3.89 4.32 18.07"}, "notes_on_the_results": {"doubts": ["By the surface after the step, Ge30–Ge39 parted too. The equation doesn't show that, and the energies include it.", "In the surface after the step Cl73 bridges Ge39 and Ge46, which the equation doesn't show."]}, "run_times": ["search for the step's paths with the learned potential PET-MAD and D3(BJ), 2 runs (74 atoms): 1,376 to 3,242 s each on 16 vCPUs (AMD EPYC).", "starts for a second search with the learned potential PET-MAD and D3(BJ), 2 runs (74 atoms): 245 to 246 s each on 8 vCPUs (AMD EPYC).", "searches for saddles and their ends with a learned potential, and not DFT, 2 runs (74 atoms): 8 to 112 s each on one shared H100.", "single points on a second search's paths with the learned potential PET-MAD and D3(BJ), 2 runs (74 atoms): 23 to 33 s each on 4 vCPUs (AMD EPYC).", "r²SCAN+rVV10 relaxation, with the learned potential PET-MAD choosing the steps, 11 runs (72 to 74 atoms): 47 to 176 s each on 16 vCPUs (AMD EPYC, Intel Xeon).", "r²SCAN+rVV10 single point, with a search for lower electronic states, 17 runs (72 to 74 atoms): 97 to 1,499 s each on 16 vCPUs (AMD EPYC, Intel Xeon).", "r²SCAN+rVV10 relaxation of a molecule in the DFT code, with the learned potential PET-MAD choosing the steps (2 atoms): 10 s on 8 vCPUs (AMD EPYC).", "r²SCAN+rVV10 single point of a molecule in the DFT code, with a search for lower electronic states (2 atoms): 13 s on 8 vCPUs (AMD EPYC).", "r²SCAN+rVV10 search for saddles and their ends in the DFT code, with the learned potential PET-MAD choosing the steps, 3 runs (74 atoms): 1,107 to 7,464 s each on 16 vCPUs (AMD EPYC).", "search for the lowest product with the learned potential PET-MAD and D3(BJ) (74 atoms): 200 s on 16 vCPUs (AMD EPYC).", "rev-vdW-DF2 single point of a molecule in the DFT code, with a search for lower electronic states (2 atoms): 9 s on 8 vCPUs (AMD EPYC).", "RPBE single point of a molecule in the DFT code, with a search for lower electronic states (2 atoms): 5 s on 8 vCPUs (AMD EPYC).", "HSE06-D3(BJ) single point of a molecule in the DFT code, with a search for lower electronic states (2 atoms): 9 s on 8 vCPUs (AMD EPYC).", "rev-vdW-DF2 single point, with a search for lower electronic states, 5 runs (72 to 74 atoms): 63 to 208 s each on 16 vCPUs (AMD EPYC, Intel Xeon, Intel Xeon 6975P-C).", "RPBE single point, with a search for lower electronic states, 5 runs (72 to 74 atoms): 58 to 371 s each on 16 vCPUs (AMD EPYC, Intel Xeon, Intel Xeon 6975P-C).", "HSE06-D3(BJ) single point, with a search for lower electronic states, 3 runs (72 to 74 atoms): 20 to 22 s each on one H200.", "r²SCAN+rVV10 force constants by finite differences in the DFT code, 7 runs (72 to 74 atoms): 647 to 4,690 s each on 16 vCPUs (AMD EPYC, Intel Xeon, Intel Xeon Platinum 8375C).", "r²SCAN+rVV10 force constants by finite differences in the DFT code (2 atoms): 23 s on 8 vCPUs (AMD EPYC).", "ωB97M-V single point, with a search for lower electronic states (74 atoms): 52 s on one H200.", "HSE06-D3(BJ) single point, with a search for lower electronic states, 2 runs (72 to 74 atoms): 752 to 1,059 s each on 16 vCPUs (AMD EPYC).", "rev-vdW-DF2 single points on 3 structures in the DFT code, with a search for lower electronic states (74 atoms): 3,211 s on 16 vCPUs (Intel Xeon).", "RPBE single points on 3 structures in the DFT code, with a search for lower electronic states (74 atoms): 712 s on 16 vCPUs (AMD EPYC).", "HSE06-D3(BJ) single points on 3 structures in the DFT code, with a search for lower electronic states (74 atoms): 3,291 s on 32 vCPUs (Intel Xeon).", "single points of a molecule or a capped cluster in HSE06-D3(BJ), ωB97M-V, r²SCAN+rVV10, in a triple-zeta basis, in the DFT code, 3 runs (2 to 28 atoms): 3 to 60 s each on 8 vCPUs (AMD EPYC, Intel Xeon).", "search for open lines to the bond with the learned potential PET-MAD and D3(BJ) (74 atoms): 450 s on 16 vCPUs (AMD EPYC).", "search for an intact product with the learned potential PET-MAD and D3(BJ) (74 atoms): 380 s on 16 vCPUs (AMD EPYC).", "ωB97M-V single point, with a search for lower electronic states (74 atoms): 5,138 s on 16 vCPUs (Intel Xeon)."]}